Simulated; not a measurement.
{"formula": "KHF2", "space_group": "I4/mcm", "property": "point defect", "of": {"defect": "Na on K's site"}, "method": {"name": "r²SCAN supercell at one k-point, searched from several starting structures in PBEsol, corrected for its size, and set against HSE06's band edges", "program": "VASP 6.6.1, with our DFT code for the band edges and the permittivity, and pydefect 0.10.1 for the correction", "known_error": "This sort of defect wasn't checked systematically, but donors' levels deeper than 0.1 eV were 0.4 eV from measured ones on average, and anion vacancies' 0.6 eV, and localised holes were up to 0.8 eV too deep; formation energies were 0.5 eV off for Schottky and Frenkel pairs, nearly all in halides, and a like calculation of neutral oxygen vacancies was 0.8 eV off."}, "notes": ["Charges from +2 to −2 were calculated, in a supercell of 64 atoms whose images lie 10.4 Å apart. There, at one mean-value k-point, away from Γ, VASP relaxed 15 defect structures with PBEsol, and then, with r²SCAN, the best at each charge that the defect held. A relaxation stops, often at its first step in the second functional, once it is predicted to gain under 4 meV more in the first or 8 meV in the second, and that gain is counted. One that runs out of steps may have up to 50 meV left. The size correction (after Kumagai and Oba) uses a static permittivity of 4.5 to 6.9 by axis.", "An electron that might trap itself beside it wasn't sought. Only the nearest neighbours are listed, so longer bonds may be left out. HSE06 often makes so wide a gap too narrow, by a few tenths of an eV or, in the widest, by over 2 eV, so levels may lie further from one edge or both than is given, and one just inside the true gap may be missed. The edges' error also passes into the formation energies of charged states, and of those with a shallow or localised carrier.", "The remaining notes are on the crystal's structure and ground state.", "The gap of a halide in r²SCAN is typically 25 to 35% too narrow, by our tests."], "caution": "Some of these results are doubtful; see the notes after them.", "structure": {"cell": {"a": 5.615, "c": 6.731}, "sites": [["K", "4a", 0, 0, 0.25], ["H", "4d", 0, 0.5, 0], ["F", "8h", 0.1434, 0.6434, 0]], "relaxed_in": "r²SCAN", "starting_structure": "a measured one from the Crystallography Open Database"}, "values": {"host_band_gap_eV": 9.4, "stable_charges": [1, 0], "transition_levels": [{"charges": "+1/0", "above_valence_band_eV": 2.75, "below_conduction_band_eV": 6.64, "kind": "hole localised at the defect"}], "formation_energy_with_fermi_level_at_valence_band_top_eV": {"+1": -2.53, "0": 0.23}, "formation_energy_with_fermi_level_in_mid_gap_eV": 0.23, "growth_for_these_energies": {"favours_the_defect": "most", "chemical_potentials_from_elements_at_0_K_eV": {"Na": -4.81, "K": -4.97}, "in_equilibrium_with": ["solid NaHF₂ from the Materials Project"]}, "unpaired_electrons": {"+1": 1, "0": 0}, "capture_of_a_carrier": {"charge_before": 1, "captures": "electron", "zero_phonon_line_eV": 6.64, "relaxation_energy_eV": 3.53, "mean_phonon_energy_meV": 70, "huang_rhys_factor": 50.7, "classical_barrier_to_nonradiative_capture_eV": 0.69, "emission_peak_if_radiative_eV": 3.11, "emission_width_at_300_K_eV": 1.25}}, "ground_state": {"method": "r²SCAN", "program": "our DFT code", "energy_above_hull_meV_per_atom": 0, "magnetic_order": "none"}, "notes_on_the_results": {"notes": ["Aligned by the mean electrostatic potential, HSE06's valence-band top lies 1.09 eV below r²SCAN's, and its conduction-band bottom 0.31 eV above r²SCAN's, whose gap is 7.99 eV with the supercell's settings. Unless it is said below, a deep level stays put while those edges move, so its depth changes by that edge's shift.", "At the level (+1/0) the hole is localised on a single F (one with 3 K and 1 Na neighbours). Its energy is taken from the orbital that it empties, in the distorted cell with that orbital filled, since r²SCAN would spread it out, and moves with the valence-band top from r²SCAN to HSE06.", "At a charge of 0, it has 8 F at 2.54 to 2.59 Å and 8 H at 3.17 Å, where K had 8 F at 2.74 Å and 8 H at 3.27 Å. At a charge of +1 the defect has the localised hole. 76% of its orbital is on one F, with 22% on another F nearby. The first F's bond to Na, of 2.57 Å, shortens by 0.18 Å, and its 3 bonds to K, of 2.72 to 2.90 Å, change by between −0.02 and +0.22 Å. The F moves 0.61 Å relative to those neighbours. A bond breaks between one F and one H, which part from 1.13 to 2.30 Å.", "At a charge of +1 the defect can capture an electron from the conduction-band bottom, which frees 6.64 eV. The atoms then move, by 5.0 amu^½ Å in mass-weighted distance, and give 3.53 eV to phonons, so the emission peaks at 3.11 eV. Of that relaxation, 0.73 eV is the correction for the cell's size, mostly for the ions' polarisation beyond it. The motion and its forces are only those within the cell. By the forces that set off that motion, the phonons' mean energy is 70 meV, and so the Huang–Rhys factor is 51. That makes the band 1.17 eV wide at half its height in the cold, and 1.25 eV at 300 K. The two states' parabolas cross 0.69 eV up, which is the classical barrier to capture without light. Any error in HSE06's gap passes into these energies. Stiff modes rule the phonons' mean energy, so the Huang–Rhys factor is a lower bound. In our tests in GaN, this method's emission peaks were 0.15 to 0.9 eV too low.", "These further numbers aren't settled. A state at a charge of +2 isn't counted, since this method can't put a further, loosely held hole on the same footing as the trapped first one. If it is counted, then by r²SCAN's own states, at +2, +1 and 0, without the trapped one, (+2/0) lies 0.07 eV above the valence-band top. A carrier in a wide orbital is counted from its band edge there, and moves with it from r²SCAN to HSE06. The energy of so spread a hole depends on the cell. At its one k-point, the perfect crystal's highest filled level lies 0.08 eV below the valence-band top.", "By this method a hole also traps itself in the perfect crystal, by 2.24 eV, so no more than the rest of its depth binds it to the defect.", "F₂ and H₂ are taken as no richer than at 1000 K and 1 bar, and all else is at 0 K. With the Fermi level less than 2.53 eV above the valence-band top its energy is below zero, so it would form until it had pushed the Fermi level back."]}, "run_times": {"this_property": ["Our DFT code, r²SCAN single point (8 atoms, 5×5×5 k-mesh): 5 s on 4 vCPUs (AMD EPYC).", "Our DFT code, HSE06 single point with band energies, 2 runs (8 atoms, 75 k-points): 11 s (bands at 1 k-point) and 13 s (bands at 2 k-points) on 16 vCPUs (AMD EPYC).", "Our DFT code, r²SCAN single point with band energies (8 atoms, 6×6×6 k-mesh, bands at 4 k-points): 6 s on 4 vCPUs (AMD EPYC).", "Our DFT code, r²SCAN DFPT Γ-point phonons, permittivity and Born charges with their ground state (8 atoms, 5×5×5 k-mesh, further k-points of its own for the field's response): 14 s on 16 vCPUs (AMD EPYC).", "pydefect, finite-size charge corrections, 20 runs: 2 to 4 s each on 4 vCPUs, summing to 49 s.", "Its runs, timed or not, include those on the perfect crystal, and any on an element, but not those behind its hull of competing phases."]}}